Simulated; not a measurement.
{"formula": "ZnIn2S4", "space_group": "R3m", "property": "spontaneous polarisation and its reversal", "method": {"name": "r²SCAN+rVV10, with a search for a non-polar structure from which the Berry phase could be followed, at 0 K", "program": "The DFT code, with our own scripts for that search", "known_error": "The error of these figures isn't known, since our tests against measurement counted no such run."}, "notes": ["References were sought only in the crystal's primitive cell. An antipolar order that needs a larger cell wasn't tried, and could lie far lower, even below the crystal.", "The search can miss a real ferroelectric, as in our tests it did NaNO₂, which reverses by turning its groups.", "The remaining notes are on the crystal's structure and ground state.", "A real form can lie above another if it is made at high pressure or temperature. DFT can also misrank two forms, as r²SCAN puts rutile above anatase, and hcp Co above bcc."], "caution": "Some of these results are doubtful; see the notes after them.", "structure": {"cell": {"a": 3.875, "c": 36.669}, "sites": [["Zn", "3a", 0, 0, 0], ["In", "3a", 0, 0, 0.2292], ["In", "3a", 0, 0, 0.4542], ["S", "3a", 0, 0, 0.092], ["S", "3a", 0, 0, 0.3473], ["S", "3a", 0, 0, 0.5207], ["S", "3a", 0, 0, 0.9299]], "relaxed_in": "r²SCAN+rVV10", "starting_structure": "a measured one from the Crystallography Open Database"}, "values": {"spontaneous_polarisation_μC_per_cm2": null, "switching_barrier_upper_bound_meV_per_atom": null, "polar_well_depth_upper_bound_meV_per_atom": null, "ideal_switching_field_upper_bound_MV_per_cm": null}, "ground_state": {"method": "r²SCAN+rVV10", "program": "dft", "energy_above_hull_meV_per_atom": 79, "magnetic_order": "none"}, "notes_on_the_results": {"notes": ["This run failed a check, so its figures are only in these notes, as calculated, and aren't given as values. The non-polar structure that was found is so distant that, without a firm path to it, it says little of the polar well.", "No polarisation or barrier is given. The reference is a non-polar structure halfway to the reversed crystal, but on the way to it the gap closes, or falls under 0.15 eV, in r²SCAN+rVV10 (whose gaps are usually too narrow). Each atom is taken straight to a nearby place of its kind in the reversed copy, so routes on which a group turns far, and most on which layers slide, aren't tried.", "Relaxed with its symmetry held, the reference has space group C2/m, and came out 39.4 meV per atom above the crystal.", "With its own axes and origin, it has a = 6.737 Å, b = 3.69 Å, c = 12.3 Å and beta = 100.72°, with Zn at 2a (0, 0, 0), In at 4i (0.2702, 0, 0.2728), S at 4i (0.239, 0, 0.8847) and S at 4i (0.377, 0, 0.6261).", "Another reference, in space group C2/m, lies 202 meV per atom above the crystal. It gives no polarisation, since it has no gap, or one under 0.15 eV, in r²SCAN+rVV10 (whose gaps are usually too narrow).", "The search found only far references, which take a large shear, or a shift of over 1.2 Å for some atom or 0.56 Å as a root mean square. A real crystal may well not switch by so long a route.", "The remaining notes are on the crystal's structure and ground state.", "The crystal lies 79 meV per atom above another structure of this formula, one from the Materials Project in space group Fd-3m.", "At its size, the gap in r²SCAN+rVV10 is typically 20 to 40% too narrow, by our tests, and can be under half the real one."]}, "run_times": {"this_property": ["The learned potential PET-OMat, screening of polarisation-switching paths (7 atoms, 2 paths): 13 s on 4 vCPUs (Intel Xeon).", "r²SCAN+rVV10 relaxation, 6 runs (7 atoms): from 5 s (128 k-points, 2 steps) to 21 s (576 k-points, 4 steps) on 16 vCPUs, summing to 74 s.", "r²SCAN+rVV10 single point with band energies (7 atoms, 60 k-points, bands at 247 k-points): 9 s on 16 vCPUs (Intel Xeon).", "r²SCAN+rVV10 single point with band energies, 3 runs (7 atoms, 60 k-points): from 12 s (bands at 30 k-points) to 14 s (bands at 53 k-points) on 4 vCPUs (Intel Xeon), summing to 39 s.", "r²SCAN+rVV10 single point with Berry-phase polarisation, 4 runs (7 atoms, 9×9×9 k-mesh): 7 to 41 s each on 16 vCPUs, summing to 2.0 min.", "r²SCAN+rVV10 single point with Berry-phase polarisation, stopped by an error, 2 runs (7 atoms, 9×9×9 k-mesh): 27 to 83 s each on 16 vCPUs.", "Together these used 88 vCPU-minutes."]}}